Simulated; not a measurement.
{"formula": "RbK2Te3", "space_group": "Cmcm", "property": "optical response and colour of a metal", "method": {"name": "r²SCAN+rVV10", "program": "dft", "known_error": "In our tests on 21 metals, its reflectance near 633 nm missed the measured one by 4 percentage points in the median, but by 19 to 28 in copper, TiN and AuAl₂, and in an earlier test by 38 in VN."}, "notes": ["The spectrum is that of independent particles, without local fields or spin–orbit coupling. The free electrons' damping isn't calculated, but taken as 0.1 eV. The transitions between bands are smeared by 0.1 eV, and their lifetimes, which would smooth peaks and dips, are left out.", "The lowest plasmon is taken as the first energy at which ε₁ rises through zero with an ε₂ under 2, or under 5 if that zero is sharp. The strongest peak of energy loss can lie far higher."], "caution": "Some of these results are doubtful; see the notes after them.", "structure": {"cell": {"a": 17.669, "b": 9.615, "c": 6.1}, "sites": [["Rb", "4c", 0, 0.1684, 0.25], ["K", "8g", 0.1793, 0.6725, 0.25], ["Te", "4c", 0, 0.5414, 0.25], ["Te", "8e", 0.1679, 0, 0]], "relaxed_in": "r²SCAN+rVV10", "starting_structure": "a calculated one from the Alexandria database"}, "values": {"unscreened_plasma_energy_of_free_electrons_eV": 3.55, "least_unscreened_plasma_energy_over_polarisations_eV": 0.12, "polarisation_of_plasmon_and_onset": "along c", "lowest_plasmon_eV": 2.75, "interband_onset_eV": null, "width_of_clear_window_above_plasmon_eV": 0.0, "reflectance_percent": {"450 nm": 15, "550 nm": 26, "633 nm": 38, "650 nm": 38}, "permittivity_at_633_nm": {"ε1": 0.56, "ε2": 0.28}, "dip_in_reflectance": {"wavelength_nm": 440, "reflectance_percent": 13}, "interband_ε2": {"0.5 eV": 0.8, "0.75 eV": 0.19, "1 eV": 0.05, "1.25 eV": 0.08, "1.5 eV": 0.16, "2 eV": 0.11, "3 eV": 1.5, "5 eV": 5.5}, "colour_CIELAB": {"L*": 61, "a*": 5, "b*": 22, "C*": 23}, "sunlight_absorbed_by_an_opaque_piece_percent": 66, "daylight_through_a_10_nm_film_percent": 81, "width_of_hyperbolic_range_eV": 2.08, "absorption_of_a_small_sphere_in_water_um2_per_um3": {"400 to 700 nm": 20, "700 to 1350 nm": 0.57}, "mean_interband_ε2_from_800_to_2500_nm": 0.17}, "ground_state": {"method": "r²SCAN+rVV10", "program": "dft", "energy_above_hull_meV_per_atom": 77, "magnetic_order": "none"}, "notes_on_the_results": {"notes": ["A reflectance is a flat surface's at normal incidence, and the colour is that of its mirror reflection in daylight. They and ε are means over polarisations. The film is free-standing, and the sunlight is AM1.5G. The sphere is far smaller than the wavelength, and a value for a range is a mean over photon energy. The dip is the lowest clear local minimum from 390 to 750 nm, and its place is only rough.", "The crystal is so anisotropic that the film is calculated from the whole tensor of ε, and not from its mean. The film's value is the daylight that passes through flat grains which are much wider than the wavelength, averaged over all their orientations, for unpolarised light that falls face on. A single crystal 10 nm thick would pass 65 to 96%, depending on its orientation. A film whose grains are far smaller than its thickness would pass 77%, by Bruggeman's effective medium. We haven't tested either model of the grains against a measured film, and grains of a size between them can give a value outside both.", "The free electrons' plasma energy is 3.55 eV (0.1 along a, 0.2 along b and 6.2 along c). The plasmon is given for light polarised along c, where the crystal conducts best. With the transitions between bands, the lowest plasmon lies at 2.75 eV, where that polarisation's ε₁ rises through zero and ε₂, with the free electrons' part, is 1.9. By axis, the lowest plasmons are: none under 8 eV along a, none under 8 eV (a zero at 6.69 eV is too damped) along b and 2.75 eV along c.", "Up to 8 eV, the mean ε₂ of the transitions between bands has local peaks of 4.8 at 3.2 eV and 5.6 at 5.0 eV. For light polarised along c, the ε₂ of the transitions between bands is already over 1 at 0.3 eV, the lowest energy that is looked at, so no onset is given. But it falls under 1 higher up. Counting only energies below 5 eV, it stays there longest from 0.62 eV, and that stretch ends at 2.18 eV. It is over 1 at the plasmon, so no clear window, in which it would stay under 1, opens there.", "At 633 nm, by axis, ε is 4.0 + 0.03i along a, 4.1 + 0.04i along b and −6.5 + 0.76i along c. Depending on the polarisation, it reflects 11% along a, 11% along b and 92% along c, a contrast of 81 points.", "Between 0.5 and 5 eV, a small sphere of it in water absorbs with its most prominent peak at 2.13 eV, where its cross-section for each volume is 77 μm² per μm³ and ε is −3.8 + 0.93i for the polarisation that absorbs most. The sphere's plasmon needs ε₁ near −3.5 and a small ε₂.", "From 0.3 eV, the lowest energy that is looked at, to 2.38 eV the crystal is hyperbolic: ε₁ is negative for one polarisation and positive for another, and in both larger in size than ε₂. The loss matters least at 1.20 eV, where ε is 3.8 + 0.01i along a, 3.9 + 0.03i along b and −26 + 2.3i along c. Its upper end is set by the negative ε₁, and just beyond it ε is −2.4 + 2.4i along c. The next widest such range is from 3.26 to 3.87 eV.", "Its free electrons move almost only along one direction. Such a metal often opens a gap by a Peierls distortion, which needs a larger cell or less symmetry than the relaxation allows."]}, "run_times": {"this_property": ["r²SCAN+rVV10 single point with independent-particle optics (12 atoms, 120 k-points, 60-point k-mesh for the optics, 210 bands, k·p interpolation between the k-points): 99 s on 16 vCPUs (Intel Xeon)."]}}